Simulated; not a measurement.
{"formula": "Mn6RuPt", "space_group": "P4/mmm", "property": "Bader charges", "method": {"name": "r²SCAN, with Bader's analysis of the density", "program": "our DFT code", "known_error": "In our tests on over 100 crystals, our DFT code's and VASP's mean charges of an element differed by 0.01 e in the median, and by about 0.3 e at most, in perchlorates, where our DFT code's match a calculation with all the electrons."}, "notes": ["Sites are numbered by element in the order of the structure's list, and are given only where an element's atoms differ by 0.05 e or more.", "A range is over the atoms of one site, which the magnetic order or its distortion makes unlike.", "A Bader charge is not an oxidation state: in a salt it's usually smaller, and in an alloy it also counts how the atoms share the space.", "Our own script averages the atoms' charges, and gives any maximum of the density on a bond between two like atoms of a non-metal or metalloid to those atoms.", "Electrons between the atoms, as in an electride, count as an atom's unless the density has a maximum there.", "The values leave out spin–orbit coupling.", "The remaining notes are on the crystal's structure and ground state.", "r²SCAN can give a metal moments that are too large, or that the real one lacks, and can choose the wrong order.", "r²SCAN's large moments on Mn made several metals' volumes over 5% too large in our tests."], "caution": "The crystal's structure or ground state is in some doubt; see the notes after the results.", "values": {"mean_charges_e": {"Mn": 0.44, "Ru": -1.06, "Pt": -1.59}, "charges_of_unlike_sites_e": {"Mn1": 0.37, "Mn2": 0.57, "Mn3": {"from": 0.39, "to": 0.46}}, "mean_basin_volumes_Å3": {"Mn": 12.1, "Ru": 18.8, "Pt": 21.6}}, "structure": {"cell": {"a": 3.815, "c": 7.765}, "sites": [["Mn", "1a", 0, 0, 0], ["Mn", "1b", 0, 0, 0.5], ["Mn", "4i", 0, 0.5, 0.2459], ["Ru", "1c", 0.5, 0.5, 0], ["Pt", "1d", 0.5, 0.5, 0.5]], "relaxed_in": "r²SCAN", "starting_structure": "a calculated one from the Alexandria database"}, "ground_state": {"method": "r²SCAN", "program": "our DFT code", "energy_above_hull_meV_per_atom": 9, "magnetic_order": "ferrimagnetic"}, "notes_on_the_results": {"notes": ["The remaining notes are on the crystal's structure and ground state.", "A non-collinear magnetic order, of which none was calculated, is likely to be lower.", "In its magnetic order, a distortion strains the crystal by up to 1.8%, which is averaged out in the structure that is given."]}, "run_times": {"this_property": ["Our DFT code, r²SCAN single point with Bader charges (8 atoms, 800 k-points, spin-polarised): 29 s on 16 vCPUs (AMD EPYC)."]}}